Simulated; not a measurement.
{"formula": "GeSb4Te4", "space_group": "P-3m1", "property": "plasma frequency and Fermi velocity", "method": {"name": "r²SCAN+rVV10", "program": "The DFT code and BoltzTraP2 26.3.1", "known_error": "In our tests on 28 metals, its plasma frequencies missed the measured ones by 13% in the median and were mostly too high, most of all in the magnets Fe and FeSn, at 1.7 and 2.6 times the measured."}, "notes": ["BoltzTraP2 interpolated the bands from 14112 irreducible k-points. The sums over the Fermi surface are at 300 K, without spin–orbit coupling. The plasma frequency is Drude's, unscreened. All electrons are taken to have one mean free path λ, which isn't calculated. Correlations that make electrons heavier are left out."], "caution": "Some of these results are doubtful; see the notes after them.", "structure": {"cell": {"a": 4.278, "c": 17.508}, "sites": [["Ge", "1a", 0, 0, 0], ["Sb", "2d", "1/3", "2/3", 0.2088], ["Sb", "2d", "1/3", "2/3", 0.5439], ["Te", "2c", 0, 0, 0.306], ["Te", "2d", "1/3", "2/3", 0.9049]], "relaxed_in": "r²SCAN+rVV10", "starting_structure": "a calculated one from the Materials Project"}, "values": {"plasma_frequency_eV": 0.64, "rms_fermi_velocity_1e5_m_per_s": 4.36, "resistivity_times_mean_free_path_1e-16_ohm_m2": 568, "lowest_plasma_frequency_eV": 0.35, "highest_plasma_frequency_eV": 0.75, "resistivity_times_mean_free_path_along_best_axis_1e-16_ohm_m2": 427, "resistivity_times_mean_free_path_along_worst_axis_1e-16_ohm_m2": null}, "ground_state": {"method": "r²SCAN+rVV10", "program": "dft", "energy_above_hull_meV_per_atom": 23, "magnetic_order": "none"}, "notes_on_the_results": {"notes": ["The plasma frequency is 0.75 eV in the ab plane and 0.35 along c, with a root mean square of 0.64.", "The resistivity times λ is 427 × 10⁻¹⁶ Ω m² in the ab plane and 1700 along c, with a harmonic mean of 568. A product of over 999 isn't given as a value, since it is only rough, and the k-mesh's noise can make it far too low.", "In this method it has few carriers, whose number rests on a slight overlap of the bands, so these figures are only rough.", "The remaining notes are on the crystal's structure and ground state.", "The ground state's bands, in r²SCAN+rVV10, touch or overlap only slightly, and that functional can close a real gap."]}, "run_times": {"this_property": ["r²SCAN+rVV10 single point with band energies, 20 runs (9 atoms, 225 k-points): from 6 s (bands at 38 k-points) to 72 s (bands at 2,016 k-points) on 16 vCPUs (AMD EPYC), summing to 13 min.", "BoltzTraP2, band interpolation and Boltzmann transport, 5 runs (9 atoms): from 2 s (3 bands, 38 irreducible k-points) to 15 s (4 bands, 1,661 irreducible k-points) on 4 vCPUs (AMD EPYC), summing to 27 s.", "BoltzTraP2, band interpolation and Boltzmann transport, 2 runs (9 atoms, 4 bands): 61 s (4,196 irreducible k-points) and 13 min (14,112 irreducible k-points) on 32 vCPUs.", "Together these used 11 vCPU-hours."]}}